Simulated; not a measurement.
{"formula": "B4C", "space_group": "Cm", "property": "second-order optical susceptibility", "method": {"name": "r²SCAN perturbation theory to third order, for the electrons at low frequency with the ions held", "program": "The DFT code, with our own scripts for the figures over directions", "known_error": "In our tests on 17 crystals with gaps over 1.5 eV in r²SCAN, a main entry was typically 15% from the one measured with infrared light and at worst 3 times it, in NaNO₂, and small entries were far rougher."}, "notes": ["The response has local fields but no excitons, and keeps r²SCAN's own gap, which is about 3.7 eV on its k-mesh, though a mesh can miss the band edges.", "d is half of χ⁽²⁾, in Voigt's notation with x along a, y along b and z normal to both. Symmetry, and Kleinman's at low frequency, gives the entries that aren't listed, and all change sign in the inverted crystal.", "A powder's d is Kurtz and Perry's root mean square over orientations, which ignores phase matching. The largest d is a size, without its sign.", "Miller's ratio is the powder's d over the cube of the mean linear susceptibility.", "The remaining notes are on the crystal's structure and ground state.", "The gap in r²SCAN is typically 20 to 30% too narrow, by our tests."], "structure": {"cell": {"a": 8.753, "b": 5.594, "c": 5.045, "beta": 118.8}, "sites": [["B", "2a", 0, 0, 0], ["B", "2a", 0.1852, 0, 0.6568], ["B", "2a", 0.3834, 0, 0.6312], ["B", "2a", 0.6939, 0, 0.8083], ["B", "4b", 0.0249, 0.1625, 0.324], ["B", "4b", 0.1327, 0.2568, 0.1185], ["B", "4b", 0.2509, 0.2543, 0.5141], ["B", "4b", 0.3566, 0.161, 0.304], ["C", "2a", 0.1965, 0, 0.9944], ["C", "2a", 0.5729, 0, 0.9232], ["C", "2a", 0.8177, 0, 0.701]], "relaxed_in": "r²SCAN", "starting_structure": "a calculated one from the Alexandria database"}, "values": {"powder_d_pm_per_V": 1.36, "largest_d_with_pump_and_harmonic_polarised_alike_pm_per_V": 2.67, "light_polarised_for_that_d": "at θ = 10° from z and φ = 180° from x", "d_pm_per_V": {"d33": -2.55, "d11": -1.68, "d13": 0.44, "d32": -0.25, "d12": 0.24, "d31": -0.2}, "refractive_indices_for_light_polarised": {"at θ = 21° from z and φ = 0° from x": 2.579, "along b": 2.611, "at θ = 69° from z and φ = 180° from x": 2.619}, "miller_ratio_pm_per_V": 0.007}, "measured": ["Measured on B4C (R-3m): refractive index 3.19 (at 18500 nm).", "Measured on B4C (trigonal, R-3m): refractive index 3.231 (at 589 nm)."], "ground_state": {"method": "r²SCAN", "program": "dft", "energy_above_hull_meV_per_atom": 0, "magnetic_order": "none"}, "run_times": {"this_property": ["r²SCAN DFPT Raman tensors and χ⁽²⁾ with their ground state (15 atoms, 3×3×3 k-mesh, 8×8×8 k-mesh for the field's response in a reduced basis): 7.8 min on 16 vCPUs (Intel Xeon)."]}}